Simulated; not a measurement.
{"material": "amorphous Al₅₈B₂₈P₁₄ oxide", "family": "silicate glasses and oxynitrides", "design": {"base": "Al", "second": "P", "second_percent": 14, "third": "B", "third_percent": 28, "fourth": null, "fourth_percent": 0, "nitrogen": 0}, "nominal_atomic_percent": {"Al": 21.97, "B": 10.61, "O": 62.12, "P": 5.3}, "method": "One cell of this glass, which learned potentials quenched from the melt and DFT then relaxed. One cell's values scatter about the glass's. Springs kept the hot anions from pairing. So fast a quench leaves more disorder than a real glass has, and the composition may really crystallise or unmix. VASP then calculated the cells in r²SCAN+rVV10 at one k-point, without spin. A cell counts as relaxed if no force is over 0.15 eV/Å. A learned potential proposes how the ions follow a strain or a field, and directions in which it slides are pinned. That can leave one cell's modulus a fifth too high. The moduli are Voigt's averages, an upper bound. Neighbours are counted within 1.32 times the cation's usual distance to its three nearest anions, and their means are over the cations. The mean bond length averages each kind of bond's median. The formation energy is from the elements' crystals and molecules, whose runs had their own cutoff and k-meshes, with no correction. The electrons' responses are plain r²SCAN's. The spectrum is of independent electrons on a finer mesh, with the empty bands raised by HSE06's shift. Tauc's line is fitted where α is 30,000 to 200,000 per cm, and no gap is given where it ends well below the cells' lowest transitions. The index is at 633 nm, from ε∞ in a finite field, with that spectrum's dispersion.", "check_against_measurements": {"summary": "Against measurements on dense films and bulk glasses of oxides and oxynitrides, this method's mean error, and its root-mean-square error in a change, were: density 1% low and 5% (45 cases); Young's modulus 18% low and 21% (29 cases); index 1% high and 3% (34 cases); dielectric constant κ 3% low and 37% (76 cases); Tauc gap 13% low and 23% (31 cases, and 1 with no value). Over amorphous materials of all sorts, they were 1% high and 2% for 50 bond lengths, and 1% high and 13% for 53 coordination numbers. No formation energy or thermal conductivity was compared.", "properties": {"density": {"bar": "met", "least_change_taken_as_resolved": "12%"}, "Young's modulus": {"bar": "missed, with an error in a change of 21% (23% among films), against a bar of 11% and 64% for predicting no change", "least_change_taken_as_resolved": "26%"}, "refractive index": {"bar": "missed, with an error in a change of 4.1% among films, against a bar of 3.5% and 19% for predicting no change", "least_change_taken_as_resolved": "7%"}, "dielectric constant κ": {"bar": "missed, with an error in a change of 37% (45% among films), against a bar of 15% and 90% for predicting no change", "least_change_taken_as_resolved": "45%"}, "Tauc gap": {"bar": "missed, with an error in a change of 23%, against a bar of 9% and 39% for predicting no change", "least_change_taken_as_resolved": "26%"}, "mean bond length": {"bar": "missed, with an error in a change of 2.7% among films, against a bar of 2% and 22% for predicting no change", "least_change_taken_as_resolved": "4%"}, "mean coordination number": {"bar": "missed, with an error in a change of 13% (15% among films), against a bar of 10% and 69% for predicting no change", "least_change_taken_as_resolved": "17%"}}}, "atoms_in_the_cell": {"Al": 22, "B": 10, "O": 63, "P": 6}, "density_g_per_cm3": 2.499, "youngs_modulus_gpa": 79.614, "mean_coordination": 3.947, "mean_bond_length_angstrom": 1.654, "formation_energy_ev_per_atom": -2.887, "static_dielectric_constant": 5.187, "refractive_index": 1.543, "tauc_gap_ev": 6.703, "bulk_modulus_gpa": 66.78, "shear_modulus_gpa": 30.59, "electronic_dielectric_constant": 2.352, "hse06_gap_between_levels_at_gamma_ev": 5.772, "failures": [], "structure_from_the_learned_potential": {"cubic_cell_side_angstrom": 10.788, "positions_angstrom": {"Al": [[4.192, 4.553, 8.499], [1.297, 3.245, 9.106], [7.739, 1.743, 6.364], [1.169, 2.318, 4.174], [8.236, 5.213, 6.216], [5.416, 1.439, 8.599], [8.207, 9.026, 4.116], [9.965, 0.003, 4.942], [5.415, 6.737, 9.95], [3.901, 2.751, 3.979], [9.584, 6.845, 0.67], [8.407, 8.31, 6.992], [4.83, 0.434, 6.131], [1.471, 8.314, 0.62], [10.57, 10.745, 2.299], [2.674, 2.017, 7.126], [0.578, 5.001, 5.247], [10.684, 0.625, 7.887], [8.815, 3.136, 4.344], [3.642, 8.289, 5.999], [2.613, 2.428, 1.217], [1.184, 5.824, 2.392]], "B": [[8.196, 5.67, 9.308], [2.415, 10.487, 1.981], [8.257, 1.618, 8.783], [3.857, 10.496, 4.103], [9.387, 1.808, 0.246], [0.142, 3.585, 0.748], [6.558, 2.918, 2.43], [9.971, 4.818, 7.845], [5.966, 7.706, 3.282], [1.759, 10.107, 6.423]], "O": [[2.744, 0.194, 6.748], [9.245, 5.893, 10.102], [7.061, 1.845, 8.185], [6.63, 6.47, 3.354], [0.966, 8.414, 9.734], [6.508, 0.667, 5.857], [10.664, 3.481, 4.473], [2.11, 5.069, 6.144], [8.527, 5.109, 4.247], [7.869, 3.49, 5.906], [9.376, 10.051, 3.331], [4.542, 4.889, 6.819], [7.81, 6.867, 6.299], [6.941, 6.089, 9.434], [3.985, 3.3, 0.638], [8.579, 4.927, 8.126], [4.349, 9.66, 5.095], [5.227, 1.382, 10.361], [2.393, 2.738, 2.918], [1.153, 1.744, 8.205], [6.485, 3.129, 0.953], [3.099, 10.045, 3.073], [5.391, 2.773, 3.047], [10.305, 10.322, 9.176], [9.977, 0.919, 1.045], [0.346, 4.456, 1.703], [5.136, 10.5, 8.115], [7.808, 2.881, 2.922], [4.016, 6.017, 9.307], [9.486, 8.511, 10.72], [2.701, 0.706, 1.174], [5.47, 8.503, 9.674], [4.839, 8.227, 7.285], [7.152, 9.096, 7.931], [1.984, 8.815, 6.191], [8.936, 7.492, 3.757], [9.737, 3.136, 0.279], [0.763, 6.11, 3.988], [0.496, 0.745, 3.75], [0.396, 10.631, 6.37], [5.152, 6.495, 0.898], [0.12, 4.372, 8.643], [1.307, 3.018, 0.105], [9.744, 8.108, 8.187], [2.857, 3.427, 8.422], [9.026, 1.463, 5.103], [4.465, 1.894, 7.196], [4.619, 7.683, 2.925], [2.945, 5.93, 2.083], [8.439, 1.451, 10.098], [3.944, 4.431, 4.483], [8.561, 6.027, 1.851], [6.574, 8.856, 3.556], [9.185, 1.509, 7.756], [3.764, 6.731, 5.296], [3.172, 8.083, 0.918], [1.195, 9.756, 1.686], [0.467, 7.039, 1.284], [8.85, 9.474, 5.707], [2.314, 2.494, 5.467], [4.129, 0.999, 4.437], [10.11, 5.167, 6.508], [5.441, 3.571, 9.421]], "P": [[8.193, 6.264, 3.302], [5.303, 2.862, 0.01], [3.96, 6.994, 1.684], [5.669, 9.047, 8.27], [10.287, 8.814, 9.428], [3.576, 5.268, 5.693]]}}, "structure_relaxed_by_dft": {"cubic_cell_side_angstrom": 10.8, "positions_angstrom": {"Al": [[4.189, 4.567, 8.513], [1.304, 3.24, 9.123], [7.748, 1.741, 6.367], [1.171, 2.317, 4.182], [8.252, 5.211, 6.222], [5.425, 1.42, 8.596], [8.216, 9.047, 4.13], [9.983, 0.004, 4.946], [5.412, 6.737, 9.953], [3.907, 2.757, 3.973], [9.598, 6.85, 0.669], [8.426, 8.313, 6.997], [4.827, 0.436, 6.129], [1.466, 8.333, 0.627], [10.581, 10.759, 2.306], [2.674, 2.021, 7.139], [0.582, 4.996, 5.259], [10.696, 0.62, 7.889], [8.828, 3.141, 4.347], [3.661, 8.294, 5.995], [2.617, 2.439, 1.22], [1.184, 5.843, 2.397]], "B": [[8.195, 5.665, 9.326], [2.427, 10.516, 1.967], [8.26, 1.621, 8.788], [3.861, 10.516, 4.096], [9.39, 1.812, 0.257], [0.141, 3.595, 0.753], [6.567, 2.924, 2.43], [9.982, 4.804, 7.86], [5.973, 7.704, 3.298], [1.772, 10.119, 6.422]], "O": [[2.756, 0.199, 6.755], [9.245, 5.888, 10.123], [7.062, 1.867, 8.195], [6.644, 6.467, 3.353], [0.959, 8.413, 9.749], [6.512, 0.66, 5.877], [10.675, 3.481, 4.475], [2.116, 5.078, 6.158], [8.538, 5.115, 4.254], [7.878, 3.489, 5.911], [9.385, 10.063, 3.338], [4.541, 4.883, 6.828], [7.827, 6.865, 6.314], [6.94, 6.091, 9.443], [3.986, 3.31, 0.636], [8.587, 4.923, 8.137], [4.348, 9.677, 5.092], [5.228, 1.415, 10.351], [2.392, 2.737, 2.926], [1.15, 1.745, 8.211], [6.486, 3.131, 0.95], [3.094, 10.071, 3.07], [5.394, 2.784, 3.046], [10.324, 10.32, 9.171], [9.97, 0.923, 1.064], [0.363, 4.476, 1.697], [5.157, 10.501, 8.133], [7.819, 2.892, 2.924], [3.999, 6.038, 9.308], [9.486, 8.508, 10.716], [2.735, 0.721, 1.16], [5.479, 8.498, 9.665], [4.866, 8.245, 7.269], [7.17, 9.095, 7.94], [2.001, 8.824, 6.19], [8.932, 7.505, 3.773], [9.743, 3.141, 0.301], [0.769, 6.102, 4.0], [0.499, 0.747, 3.754], [0.407, 10.646, 6.366], [5.139, 6.507, 0.889], [0.118, 4.359, 8.664], [1.305, 3.012, 0.106], [9.758, 8.116, 8.19], [2.867, 3.421, 8.44], [9.037, 1.465, 5.105], [4.466, 1.888, 7.207], [4.627, 7.684, 2.926], [2.947, 5.95, 2.097], [8.459, 1.46, 10.1], [3.939, 4.428, 4.497], [8.585, 6.042, 1.864], [6.578, 8.852, 3.596], [9.183, 1.484, 7.754], [3.777, 6.728, 5.309], [3.169, 8.1, 0.932], [1.194, 9.796, 1.663], [0.461, 7.063, 1.298], [8.866, 9.488, 5.721], [2.299, 2.497, 5.483], [4.132, 1.01, 4.439], [10.124, 5.146, 6.518], [5.449, 3.626, 9.45]], "P": [[8.206, 6.271, 3.311], [5.304, 2.89, 0.003], [3.959, 7.008, 1.687], [5.688, 9.049, 8.267], [10.297, 8.816, 9.433], [3.578, 5.269, 5.704]]}}, "run_times": ["melt and quench on the learned potential PET-MAD-S 1.6 (with VASP's single points, to correct its pressure), 6 runs (100 to 101 atoms): 2,399 to 7,312 s each on 4 vCPUs (AMD EPYC, Intel Xeon).", "r²SCAN+rVV10 relaxation in VASP, 6 runs (100 to 101 atoms): 185 to 355 s each on 16 vCPUs (AMD EPYC, Intel Xeon).", "r²SCAN response to a field in VASP, 4 runs (100 to 101 atoms): 563 to 1,206 s each on 16 vCPUs (AMD EPYC, Intel Xeon).", "r²SCAN response to a field in VASP (again, by damped steps, as the Born charges had missed their sum rule) (100 atoms): 1,402 s on 16 vCPUs (Intel Xeon).", "r²SCAN+rVV10 force constants in VASP, 4 runs (100 to 101 atoms): 423 to 551 s each on 16 vCPUs (AMD EPYC, Intel Xeon).", "r²SCAN+rVV10 elastic constants in VASP, 5 runs (100 to 101 atoms): 649 to 1,069 s each on 16 vCPUs (AMD EPYC, Intel Xeon).", "HSE06 levels in VASP, 4 runs (100 to 101 atoms): 126 to 149 s each on 16 vCPUs (AMD EPYC).", "r²SCAN optical spectrum in VASP, 4 runs (100 to 101 atoms): 289 to 556 s each on 16 vCPUs (AMD EPYC, Intel Xeon).", "r²SCAN+rVV10 elastic constants in VASP, with no result: 541 s on 16 vCPUs (Intel Xeon)."]}